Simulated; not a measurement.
{"formula": "Pb5Cu2(CO3)(SO4)3(OH)6", "space_group": "Pmn2_1", "property": "Bader charges", "method": {"name": "r²SCAN+U+rVV10 (U = 3 eV on Cu), with Bader's analysis of the density", "program": "our DFT code", "known_error": "In our tests on over 100 crystals, our DFT code's and VASP's mean charges of an element differed by 0.01 e in the median, and by about 0.3 e at most, in perchlorates, where our DFT code's match a calculation with all the electrons."}, "notes": ["Sites are numbered by element in the order of the structure's list, and are given only where an element's atoms differ by 0.05 e or more.", "A Bader charge is not an oxidation state: in a salt it's usually smaller, and in an alloy it also counts how the atoms share the space.", "Our own script averages the atoms' charges, and gives any maximum of the density on a bond between two like atoms of a non-metal or metalloid to those atoms.", "The values leave out spin–orbit coupling.", "The remaining notes are on the crystal's structure and ground state.", "In our tests on ten oxides and oxychlorides of divalent Cu, the gap in r²SCAN with a U missed measured ones by 0.4 eV on average, and was from 1.0 too narrow to 0.4 too wide.", "r²SCAN+U+rVV10 can choose the wrong magnetic order, or give one to a crystal that really has none.", "Where Cu is beyond divalent, the gap and the moments can be false: r²SCAN with a U gave both to LaCuO₃, whose films are paramagnetic metals (Wang et al., arXiv:2504.07369, 2025)."], "caution": "The crystal's structure or ground state is in some doubt; see the notes after the results.", "values": {"mean_charges_e": {"Pb": 1.5, "Cu": 1.28, "H": 0.62, "C": 2.37, "S": 4.05, "O": -1.35}, "charges_of_unlike_sites_e": {"Pb1": 1.54, "Pb2": 1.5, "Pb3": 1.48, "O1": -1.3, "O2": -1.41, "O3": -1.43, "O4": -1.27, "O5": -1.42, "O6": -1.42, "O7": -1.43, "O8": -1.22, "O9": -1.22, "O10": -1.44, "O11": -1.43, "O12": -1.22}, "mean_basin_volumes_Å3": {"Pb": 22.3, "Cu": 9.5, "H": 1.8, "C": 3.4, "S": 3.6, "O": 14.6}}, "structure": {"cell": {"a": 20.011, "b": 7.049, "c": 6.536}, "sites": [["Pb", "2a", 0, 0.0963, 0], ["Pb", "4b", 0.0991, 0.4133, 0.4648], ["Pb", "4b", 0.1628, 0.891, 0.4275], ["Cu", "4b", 0.2491, 0.4897, 0.2015], ["H", "4b", 0.1324, 0.6301, 0.1182], ["H", "4b", 0.1371, 0.6683, 0.7849], ["H", "4b", 0.251, 0.2426, 0.4665], ["C", "2a", 0, 0.845, 0.4196], ["S", "2a", 0, 0.5706, 0.9653], ["S", "4b", 0.1629, 0.1244, 0.9544], ["O", "2a", 0, 0.0177, 0.3557], ["O", "2a", 0, 0.4426, 0.1499], ["O", "2a", 0, 0.4424, 0.7842], ["O", "4b", 0.0551, 0.757, 0.4535], ["O", "4b", 0.0599, 0.6939, 0.9667], ["O", "4b", 0.1156, 0.1825, 0.1201], ["O", "4b", 0.1241, 0.1043, 0.763], ["O", "4b", 0.1607, 0.6038, 0.2365], ["O", "4b", 0.1637, 0.6328, 0.6662], ["O", "4b", 0.1942, 0.9431, 1.0142], ["O", "4b", 0.2158, 0.2699, 0.9318], ["O", "4b", 0.2258, 0.3604, 0.4574]], "relaxed_in": "r²SCAN+U+rVV10 (U = 3 eV on Cu)", "starting_structure": "a measured one from the Crystallography Open Database"}, "ground_state": {"method": "r²SCAN+U+rVV10", "program": "our DFT code", "energy_above_hull_meV_per_atom": 0, "magnetic_order": "antiferromagnetic"}, "notes_on_the_results": {"notes": ["The remaining notes are on the crystal's structure and ground state.", "In rougher runs, whose k-points may differ, another magnetic order lies only 1.0 meV per Cu above the one that is given, and has a gap in r²SCAN+U+rVV10 that is about 0.3 eV narrower."]}, "run_times": {"this_property": ["Our DFT code, r²SCAN+U+rVV10 single point with Bader charges (76 atoms, 50 k-points, spin-polarised): 5.8 min on 16 vCPUs (AMD EPYC)."]}}